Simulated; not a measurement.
{"formula": "La3InSb", "space_group": "Fmmm", "property": "Bader charges", "method": {"name": "r²SCAN+rVV10, with Bader's analysis of the density", "program": "our DFT code", "known_error": "In our tests on over 100 crystals, our DFT code's and VASP's mean charges of an element differed by 0.01 e in the median, and by about 0.3 e at most, in perchlorates, where our DFT code's match a calculation with all the electrons."}, "notes": ["Sites are numbered by element in the order of the structure's list, and are given only where an element's atoms differ by 0.05 e or more.", "A Bader charge is not an oxidation state: in a salt it's usually smaller, and in an alloy it also counts how the atoms share the space.", "Our own script averages the atoms' charges, and gives any maximum of the density on a bond between two like atoms of a non-metal or metalloid to those atoms.", "Electrons between the atoms, as in an electride, count as an atom's unless the density has a maximum there.", "The values leave out spin–orbit coupling.", "The remaining notes are on the crystal's structure and ground state.", "r²SCAN+rVV10 can give a metal moments that are too large, or that the real one lacks, and can choose the wrong order."], "caution": "The crystal's structure or ground state is in some doubt; see the notes after the results.", "structure": {"cell": {"a": 7.654, "b": 9.831, "c": 16.99}, "sites": [["La", "8i", 0, 0, 0.1877], ["La", "16m", 0, 0.1855, 0.4044], ["In", "8g", 0.1878, 0, 0], ["Sb", "8f", 0.25, 0.25, 0.25]], "relaxed_in": "r²SCAN+rVV10", "starting_structure": "a calculated one from the Alexandria database"}, "values": {"mean_charges_e": {"La": 1.06, "In": -1.54, "Sb": -1.64}, "charges_of_unlike_sites_e": {"La1": 1.2, "La2": 0.99}, "mean_basin_volumes_Å3": {"La": 27.6, "In": 38.7, "Sb": 38.3}}, "ground_state": {"method": "r²SCAN+rVV10", "program": "our DFT code", "energy_above_hull_meV_per_atom": 91, "magnetic_order": "ferromagnetic", "kind_of_order_is_decided_in_this_method": false}, "notes_on_the_results": {"notes": ["The remaining notes are on the crystal's structure and ground state.", "The crystal's relaxation began in space group C2/m with 10 atoms in the primitive cell, and ended within 0.03 Å of the higher symmetry of space group Fmmm.", "The magnetic order is undecided, since the lowest states are too close to rank with confidence."]}, "run_times": {"this_property": ["Our DFT code, r²SCAN+rVV10 single point with Bader charges (10 atoms, 360 k-points, spin-polarised): 52 s on 16 vCPUs (AMD EPYC)."]}}